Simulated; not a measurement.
{"formula": "RhSnSbO6", "space_group": "P4_2nm", "property": "Seebeck coefficient against doping and temperature", "of": {"carriers": "holes"}, "method": {"name": "Boltzmann equation at a constant relaxation time, on HSE06's bands with spin–orbit coupling, as our own script fitted them to its levels and r²SCAN's", "program": "The DFT code and BoltzTraP2 26.3.1", "known_error": "In our only tests with gaps over 1 eV in r²SCAN, on three oxides and TiCoSb, whose gaps reach 2.2 eV, it fell short of all 14 measured coefficients, typically by a third. Our checks add no k-points between the lines that a note describes, so a value can occasionally be off by several times what they show, above all where many bands cross near an edge, as in a supercell."}, "notes": ["Each mass is that of one parabolic band with as many holes and the same conductivity or Seebeck coefficient.", "The values without an axis are for grains of all orientations side by side.", "While one sign of carrier conducts, the coefficient depends on how the relaxation time changes with energy, and not on its length. The second set of values has scattering in proportion to the density of states, which in doped crystals missed measurements by more, nearly always falling short, and sometimes had the wrong sign.", "Doping only moves the Fermi level in the static crystal's bands, which is crude at 10²¹ per cm³. Phonon drag and polarons are left out, and whether the crystal can be so doped or so heated isn't calculated.", "The remaining notes are on the crystal's structure and ground state.", "In our tests on compounds of Rh, Ir, Pd, Pt or Au with oxygen or a halogen, the gap in r²SCAN was typically 30 to 50% narrower than HSE06's, which may itself be too wide."], "caution": "Some of these results are doubtful; see the notes after them.", "structure": {"cell": {"a": 4.673, "c": 9.451}, "sites": [["Rh", "2a", 0, 0, 0], ["Sn", "2a", 0, 0, 0.3331], ["Sb", "2a", 0, 0, 0.6657], ["O", "4c", 0.1891, 0.1891, 0.8299], ["O", "4c", 0.193, 0.193, 0.5037], ["O", "4c", 0.1972, 0.1972, 0.1659]], "relaxed_in": "r²SCAN", "starting_structure": "a calculated one from the Alexandria database"}, "values": {"net_doping_per_cm3": [1e+18, 1e+19, 1e+20, 1e+21], "seebeck_coefficient_microvolt_per_K": {"300 K": [783, 585, 387, 193], "600 K": [836, 637, 439, 240], "900 K": [858, 660, 461, 261]}, "seebeck_coefficient_with_scattering_by_density_of_states_microvolt_per_K": {"300 K": [734, 536, 339, 154], "600 K": [814, 616, 418, 223], "900 K": [854, 656, 457, 260]}, "seebeck_coefficient_by_axis_microvolt_per_K": {"a": {"300 K": [785, 587, 389, 193], "600 K": [834, 635, 437, 237], "900 K": [855, 657, 458, 258]}, "c": {"300 K": [772, 574, 377, 192], "600 K": [848, 649, 451, 254], "900 K": [874, 676, 477, 278]}}, "conductivity_over_relaxation_time_1e18_per_ohm_m_s": {"300 K": [0.0039, 0.039, 0.39, 3.9], "600 K": [0.0032, 0.032, 0.32, 3.1], "900 K": [0.0026, 0.026, 0.25, 2.5]}, "conductivity_over_relaxation_time_by_axis_1e18_per_ohm_m_s": {"a": {"300 K": [0.0051, 0.051, 0.51, 5.1], "600 K": [0.0042, 0.042, 0.41, 4.0], "900 K": [0.0033, 0.033, 0.33, 3.2]}, "c": {"300 K": [0.0015, 0.015, 0.15, 1.4], "600 K": [0.0012, 0.012, 0.12, 1.2], "900 K": [0.0011, 0.011, 0.11, 1.0]}}, "fermi_level_below_the_valence_band_top_eV": {"300 K": [-0.17, -0.11, -0.05, 0.02], "600 K": [-0.4, -0.28, -0.16, -0.03], "900 K": [-0.64, -0.46, -0.28, -0.1]}, "conductivity_mass_in_electron_masses": {"300 K": [7.2, 7.2, 7.2, 7.2], "600 K": [8.8, 8.8, 8.9, 9.2], "900 K": [11, 11, 11, 11]}, "seebeck_mass_in_electron_masses": {"300 K": [9.4, 9.4, 9.4, 9.0], "600 K": [7.1, 7.1, 7.0, 6.7], "900 K": [5.6, 5.6, 5.6, 5.3]}, "highest_power_factor_over_relaxation_time_1e10_W_per_m_K2_s": {"300 K": 14, "600 K": 18, "900 K": 17}, "doping_at_that_power_factor_per_cm3": {"300 K": 1e+21, "600 K": 1e+21, "900 K": 1e+21}, "seebeck_coefficient_at_that_power_factor_microvolt_per_K": {"300 K": 193, "600 K": 240, "900 K": 261}, "gap_of_these_bands_eV": 2.65}, "ground_state": {"method": "r²SCAN", "program": "dft", "energy_above_hull_meV_per_atom": 2, "magnetic_order": "none"}, "notes_on_the_results": {"notes": ["The holes are so heavy that they may hop rather than move in bands, which the calculation assumes.", "The bands are r²SCAN's, corrected by a fit to HSE06's own levels at 36 k-points. Near the edges the fit misses a point that is left out of it by about 4 meV, on average.", "The bands have a gap of 2.65 eV, against a gap of 1.31 eV in r²SCAN with spin–orbit coupling.", "Within 0.3 eV of their top, the valence bands have maxima at A (one valley), at M (one valley, 0.02 eV lower), at Z (one valley, shared by 3 bands of one spin, 0.07 eV lower) and at Γ (one valley, 0.26 eV lower). Valleys with a barrier of under 15 meV between them count as one. Where the coupling parts the spins, a valley that is named for a point may lie beside it. Where two bands cross, the interpolation can make the crossing look like a valley.", "The sums count the calculated bands' states within 1.2 eV of the band edges, with BoltzTraP2's limit on the Fermi function's argument (fd._FD_XMAX) set to 60. For the second set, our script finds the mean squared velocity at each energy in bins of 0.005 meV, on up to eight randomly shifted k-meshes.", "BoltzTraP2 interpolated the bands from 262 k-points that symmetry leaves distinct, and misses further points near the edges by about 1 meV. The crystal's lattice planes lie up to 9.5 Å apart, so each k-point near a band edge was put on a line of 12 across the zone, at right angles to those planes. As a check, the sums were repeated with lines of half as many, and with a Fourier series that is smoother from one line to the next, each time with other random shifts. That changes the given tables of Seebeck coefficients and conductivities by 1% or less, with a coefficient's size taken as at least 86 μV/K and at most 500.", "The highest power factor is sought among the dopings of 10¹⁷ to 10²¹ per cm³ that give the coefficient the carriers' own sign, and leave the Fermi level within 0.5 eV of the gap. At 300, 600 and 900 K it is still rising at one of those limits."]}, "run_times": {"this_property": ["r²SCAN+SOC single point with band energies, 5 runs (18 atoms, 75 k-points): from 10 s (bands at 6 k-points) to 1.8 min (bands at 72 k-points) on 16 vCPUs, summing to 3.4 min.", "Gaussian-process model of a hybrid's correction to the bands, 3 runs: 1 to 2 s each on 4 vCPUs (AMD EPYC), summing to 5 s.", "HSE06+SOC single point with band energies, 2 runs (18 atoms, 16 k-points, light settings): 2.0 min (bands at 12 k-points) and 7.2 min (bands at 18 k-points) on 16 vCPUs.", "r²SCAN+SOC single point with band energies, 2 runs (18 atoms, 75 k-points): 1.8 min (bands at 88 k-points) and 1.9 min (bands at 89 k-points) on 16 vCPUs (Intel Xeon).", "BoltzTraP2, band interpolation and Boltzmann transport, 3 runs (18 atoms, 16 bands): from 30 s to 35 s (both of those: 262 irreducible k-points) on 4 vCPUs (Intel Xeon), summing to 98 s.", "BoltzTraP2, band interpolation and search for valleys (18 atoms, 16 bands, 91 irreducible k-points): 4 s on 4 vCPUs (Intel Xeon).", "Together these used 4.4 vCPU-hours."]}}